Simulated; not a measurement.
{"formula": "K2NpI6", "space_group": "R-3", "property": "orbital make-up of the electronic states", "method": {"name": "r²SCAN+rVV10, with Löwdin's projections of the states", "program": "our DFT code", "known_error": "In our tests on 61 crystals, our DFT code and VASP agreed within 0.05 eV on a centre and 1 point on a share nine times in ten, but another choice of orbitals often changes a share by 10 to 60% of itself, and typically moves a centre by 0.1 eV, or by 0.3 for an early metal's d and 0.7 for a metal's p."}, "notes": ["Our DFT code projects the states on free atoms' orbitals, made orthogonal by Löwdin's method, and our own script averages over energy, so counts and shares are approximate.", "A shell's centre is the mean energy of the middle 80% of its filled states, over all its element's atoms, and its marks are the means around their 10% and 90% points. Its count includes its share of the bonds, so a formally empty shell has one too.", "Energies are from the valence-band top, and states are counted down to −12 eV, or −17 for K 3p, Np 6d and I 5p. A shell may have gaps between its marks, so its centre is a mean and needn't be a level. Weight in a distant band can pull a mark far out, and the centre too.", "In reality the 5f states of Np are much changed by spin–orbit coupling and by correlation, which are left out, so their figures are only a rough guide.", "The shares of the highest filled and the lowest empty state are means over any states that are degenerate with them. Those within 0.3 eV can differ, since a flatter band nearby can outweigh that state.", "The rest of the states lies in shells that aren't named, such as most elements' outer s, or in no orbital, as between the atoms. Most metals' empty p shells aren't projected on, so their neighbours' counts and shares take in part of that weight.", "The d shell of Np is wide enough to take in part of the neighbours' states, so its weight in the filled states can be too high.", "These states are calculated without spin–orbit coupling, which would split I 5p.", "The remaining notes are on the crystal's structure and ground state.", "A partly filled 5f shell has several states in r²SCAN, and a calculation can end in one that is up to 0.1 eV per atom above the lowest, with another gap and another ranking of the magnetic orders.", "The ground state's moments on neptunium are the spins alone, without the orbital moments that spin–orbit coupling brings. The real moments on neptunium, and their order, may be quite different, or they may vanish.", "r²SCAN puts the filled 5f levels of neptunium too high and the empty ones too low, so the real gap may be much wider than r²SCAN's, as it was by 1.5 to 2 eV in our tests of three dioxides.", "With spin–orbit coupling a gap in r²SCAN+rVV10 is usually too narrow, so it needn't be nearer the real one than the gap without.", "r²SCAN+rVV10 can choose the wrong magnetic order, or give one to a crystal that really has none."], "caution": "The crystal's structure or ground state is in some doubt; see the notes after the results.", "structure": {"cell": {"a": 8.281, "c": 19.811}, "sites": [["K", "6c", 0, 0, 0.2842], ["Np", "3a", 0, 0, 0], ["I", "18f", 0.0774, 0.3285, 0.0862]], "relaxed_in": "r²SCAN+rVV10", "starting_structure": "a calculated one, made by putting other elements into a structure from the Materials Project or the Crystallography Open Database and relaxing it with the learned potential PET-OMat"}, "values": {"filled_shells": {"K 3p": {"electrons_per_atom": 6.0, "centre_eV": -12.84, "lower_mark_eV": -12.9, "upper_mark_eV": -12.8}, "Np 6d": {"electrons_per_atom": 2.3, "centre_eV": null, "lower_mark_eV": null, "upper_mark_eV": -1.1}, "Np 5f": {"electrons_per_atom": 4.0, "centre_eV": -0.56, "lower_mark_eV": -1.2, "upper_mark_eV": 0.0}, "I 5p": {"electrons_per_atom": 5.3, "centre_eV": -1.17, "lower_mark_eV": -2.2, "upper_mark_eV": -0.2}}, "shares_within_0.3_eV_of_the_valence_band_top_percent": {"I 5p": 72, "Np 5f": 27, "the rest": 1}, "shares_within_0.3_eV_of_the_conduction_band_bottom_percent": {"Np 5f": 79, "I 5p": 19, "the rest": 2}, "shares_of_the_highest_filled_state_percent": {"I 5p": 57, "Np 5f": 42, "the rest": 1}, "shares_of_the_lowest_empty_state_percent": {"Np 5f": 84, "I 5p": 14, "the rest": 2}}, "ground_state": {"method": "r²SCAN+rVV10", "program": "our DFT code", "energy_above_hull_meV_per_atom": 22, "magnetic_order": "antiferromagnetic"}, "notes_on_the_results": {"notes": ["Part of Np 6d lies far down, among the s bands, which pull its lower mark down to −11.3 eV, and can pull its centre too, which comes out at −2.90 eV, so neither is given as a value.", "The highest energy at which K 3p holds most of the states is −12.79 eV, and the next band begins 1.00 eV above that.", "The remaining notes are on the crystal's structure and ground state.", "The crystal's relaxation moved far from the starting structure.", "The crystal lies 22 meV per atom above another structure of this formula, one from Alexandria in space group P2_1/c.", "The spins lie 8.2 Å or more apart and hardly couple, so they would be paramagnetic at all but the lowest temperatures.", "The ground state's band edges weren't searched for again with spin–orbit coupling, so its gap with that may be too wide."]}, "run_times": {"this_property": ["Our DFT code, r²SCAN+rVV10 single point with density of states, 2 runs (18 atoms, 8×8×8 k-mesh for the density of states, spin-polarised): 2.9 min (4×4×4 k-mesh) and 3.1 min (5×5×5 k-mesh) on 16 vCPUs (AMD EPYC)."]}}